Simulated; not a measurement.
{"formula": "CaAg2AlF8", "space_group": "P2/m", "property": "Bader charges", "method": {"name": "r²SCAN, with Bader's analysis of the density", "program": "our DFT code", "known_error": "In our tests on over 100 crystals, our DFT code's and VASP's mean charges of an element differed by 0.01 e in the median, and by about 0.3 e at most, in perchlorates, where our DFT code's match a calculation with all the electrons."}, "notes": ["Sites are numbered by element in the order of the structure's list, and are given only where an element's atoms differ by 0.05 e or more.", "A Bader charge is not an oxidation state: in a salt it's usually smaller, and in an alloy it also counts how the atoms share the space.", "Our own script averages the atoms' charges, and gives any maximum of the density on a bond between two like atoms of a non-metal or metalloid to those atoms.", "The remaining notes are on the crystal's structure and ground state.", "r²SCAN can choose the wrong magnetic order, or give one to a crystal that really has none."], "caution": "The crystal's structure or ground state is in some doubt; see the notes after the results.", "structure": {"cell": {"a": 4.948, "b": 6.59, "c": 5.171, "beta": 93.49}, "sites": [["Ag", "2i", 0, 0.2693, 0], ["Ca", "1g", 0.5, 0, 0.5], ["Al", "1h", 0.5, 0.5, 0.5], ["F", "2m", 0.1378, 0, 0.2248], ["F", "2n", 0.1965, 0.5, 0.2798], ["F", "4o", 0.3618, 0.2972, 0.6895]], "relaxed_in": "r²SCAN", "starting_structure": "a calculated one from the Alexandria database"}, "values": {"mean_charges_e": {"Ag": 1.07, "Ca": 1.7, "Al": 2.64, "F": -0.81}, "charges_of_unlike_sites_e": {"F1": -0.72, "F2": -0.8, "F3": -0.86}, "mean_basin_volumes_Å3": {"Ag": 17.1, "Ca": 12.5, "Al": 3.1, "F": 14.7}}, "ground_state": {"method": "r²SCAN", "program": "our DFT code", "energy_above_hull_meV_per_atom": 66, "magnetic_order": "ferromagnetic", "kind_of_order_is_decided_in_this_method": false}, "notes_on_the_results": {"notes": ["The remaining notes are on the crystal's structure and ground state.", "The magnetic order is undecided, since the lowest states are too close to rank with confidence.", "The gap depends on the order: in r²SCAN and on the same k-points, another state, with opposed spins and no net moment, has a gap that is 0.06 eV wider.", "Without a U, the gap in r²SCAN of a compound with moments on an open d shell can be several times too narrow."]}, "run_times": {"this_property": ["Our DFT code, r²SCAN single point with Bader charges (12 atoms, 256 k-points, spin-polarised): 38 s on 16 vCPUs (AMD EPYC)."]}}